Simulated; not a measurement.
{"formula": "Sc4As3P", "space_group": "Cmmm", "property": "Bader charges", "method": {"name": "r²SCAN, with Bader's analysis of the density", "program": "our DFT code", "known_error": "In our tests on over 100 crystals, our DFT code's and VASP's mean charges of an element differed by 0.01 e in the median, and by about 0.3 e at most, in perchlorates, where our DFT code's match a calculation with all the electrons."}, "notes": ["A Bader charge is not an oxidation state: in a salt it's usually smaller, and in an alloy it also counts how the atoms share the space.", "Our own script averages the atoms' charges, and gives any maximum of the density on a bond between two like atoms of a non-metal or metalloid to those atoms.", "Electrons between the atoms, as in an electride, count as an atom's unless the density has a maximum there."], "structure": {"cell": {"a": 7.685, "b": 10.874, "c": 3.844}, "sites": [["Sc", "4g", 0.245, 0, 0], ["Sc", "4j", 0, 0.2475, 0.5], ["As", "2c", 0.5, 0, 0.5], ["As", "4e", 0.25, 0.25, 0], ["P", "2d", 0, 0, 0.5]], "relaxed_in": "r²SCAN", "starting_structure": "a calculated one from the Alexandria database"}, "values": {"mean_charges_e": {"Sc": 1.69, "As": -1.66, "P": -1.76}, "mean_basin_volumes_Å3": {"Sc": 10.9, "As": 29.5, "P": 28.4}}, "ground_state": {"method": "r²SCAN", "program": "our DFT code", "energy_above_hull_meV_per_atom": 4, "magnetic_order": "none"}, "run_times": {"this_property": ["Our DFT code, r²SCAN single point with Bader charges (8 atoms, 600 k-points): 28 s on 4 vCPUs (AMD EPYC)."]}}